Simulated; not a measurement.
{"fragment": "CH3CHI", "formula": "C2H4I", "covered_by": "CH2CHCH2*, 3 in the cell, or 2.9 a nm²", "face": "Ru(0001)", "about": "Part of a network of reactions for the thermal atomic layer deposition of Ru on itself. The slab was cut from the crystal at rev-vdW-DF2's lattice (a = 2.711, c = 4.276 Å), and is 6.4 Å thick, with its lowest 50% of atoms held. In rev-vdW-DF2's tests of this slab with Cl, CO and an adatom, a finer k-mesh than the energies' moved an energy of adsorption by up to 0.01 eV (0.5%), a wider cell (where the site was the same) by 0.01 eV (0.6%), and more held layers by 0.07 eV (3.3%), where the percentages are of those energies' mean size.", "method": "Plane-wave PAW DFT in our DFT code. rev-vdW-DF2 made the structures and vibrations, from starts that learned potentials proposed, and r²SCAN+rVV10, optB88-vdW and RPBE are single points on those structures. optB88-vdW is close kin to rev-vdW-DF2, so their agreement shows little. RPBE has no dispersion, so it binds large fragments too weakly, to the slab and to each other. A star marks what is adsorbed. Energies are electronic, with no zero-point energy unless they say so. PET-MAD ran with D3 dispersion. The slab is Ru64, with its lowest 32 atoms held, in a cell of 1.02 nm² by 25 Å, with a dipole correction. Its k-mesh is 2×2 shifted for structures and 3×3 shifted for energies, which are extrapolated from a Gaussian smearing of 0.2 eV. Each energy had a search for lower electronic states. rev-vdW-DF2's also tested for a magnet, and the other methods have spin only where it found one. In a bond or a structure the slab's atoms are marked (s) and the layer's (l), and z is from the slab's highest atom under the layer alone. Atoms count as bonded within 1.22 times the sum of their covalent radii plus 0.1 Å, and hollows of different stacking aren't told apart. Wavenumbers are with the slab held still, so by the reduced mass the stretch of a bond to one of its atoms is too low, by up to about half where that atom is much the lighter. The layer is held still too, so the stretch of a heavy atom's bond to one of its light atoms can be several times too low. The layer's copies are spectators, and whatever the equation names is added to them. Every structure has that same count, which stay whole on the slab but are arranged anew, and its energy is taken against the layer alone, as its own search arranged it, which needn't be the lowest way. What is added can squeeze the spectators into the rest of a small cell, which can cost more than on a wide face at this coverage. Only a metal atom that is added, bare or in a complex, may bond to spectators, and not if one of its ligands is their like. Any other bond to one counts as another species, and so as another step. Whether such a layer would form, or last at a process's temperature, isn't tested here.", "the_layer_alone_in_rev-vdW-DF2": {"copies_by_their_bonds": {"C to 1 Ru (×3)": 2, "C to 1 Ru; C to 2 Ru (×2)": 1}}, "known_errors": ["Against 9 binding energies of H, O and small molecules on Ru, Rh and Ir, derived from measurements, the mean absolute error was 0.33 eV (29% of the mean size) in rev-vdW-DF2, 0.49 (43%) in r²SCAN+rVV10, 0.33 (29%) in optB88-vdW and 0.29 (25%) in RPBE. In rev-vdW-DF2, all of them were too strong. RPBE's error is mostly that of NH₃ and two alkanes, which it binds too weakly or not at all. In rev-vdW-DF2, 7 differences between them of over 0.2 eV (0.61 on average) were 25% off, and 100% had the right sign. So rev-vdW-DF2 missed our pass mark (0.2 eV and 25%, with differences under 50% off and 85% right in sign). Trends between faces are barely tested. No measured case had a halogen, a precursor or a large ligand, or was on Mo or a compound.", "That check is of clean faces. Among spectators only two values were checked, water's binding among O on Ru and CO's barrier to burning among O on Rh (with 0.44 of a layer, against the measured 0.5), and the mean absolute error was 0.18 eV (20% of the mean size) in rev-vdW-DF2, 0.33 (37%) in r²SCAN+rVV10, 0.18 (21%) in optB88-vdW and 0.27 (30%) in RPBE. These are too few for a pass.", "A lower arrangement may exist. A fragment that is no step's reactant has seldom had such a start.", "Of 161 random states and tops on covered faces, a search twice as long from another seed found one lower by over 0.1 eV for 29 (18%), by 1.12 eV at most, and only a higher one for 25. It found one for 1 of the 2 that had none.", "In 14 random cases with no spin in the narrower cells, VASP's r²SCAN+rVV10 gave the saddles' heights over their two ends within 0.008 eV of this program's on average (1.0% of their mean size), and 0.04 eV at worst."], "search": "The learned potential PET-MAD relaxed 72 starts, and then 32 changes to the lowest. Some were set aside, as it broke up (24 starts); it bonded to a spectator (3 starts); a spectator broke up (1 start). Another learned potential relaxed the lowest again. DFT relaxed 5 of the proposed structures.", "reaction": "2 CH4(g) + HI(g) → CH3CHI* + 2.5 H2(g)", "its_energy_eV": {"covered": {"rev-vdW-DF2": 0.91, "r²SCAN+rVV10": 0.85, "optB88-vdW": 0.97, "RPBE": 2.85, "range": "2.00 eV, 143% of their mean size (0.12 eV without RPBE)", "signs": "agree"}}, "in_rev-vdW-DF2": {"bonded": "C to 1 Ru; I to 1 Ru", "bonds_to_the_slab_Å": {"C5–Ru(s)": [2.1], "I7–Ru(s)": [2.73]}, "own_bonds_Å": {"C1–H2": 1.1, "C1–H3": 1.1, "C1–H4": 1.1, "C1–C5": 1.52, "C5–H6": 1.1, "C5–I7": 2.32}, "bader_charge_e": -0.29, "bader_charges_e": {"C1": 0.03, "H2": 0.0, "H3": -0.01, "H4": -0.01, "C5": -0.27, "H6": 0.0, "I7": -0.05}, "work_function_eV": {"the_layer_alone": 3.92, "with_it": 3.78}, "wavenumbers_cm-1": "34 87 98 123 197 243 275 339 408 908 925 983 1028 1204 1339 1415 1430 2915 2925 2980 3013", "to_the_nearest_spectators_Å": ["H4–H(l) 2.05", "I7–H(l) 2.64", "I7–H(l) 2.92"], "structure_Å": "C1 0.00 0.00 3.16; H2 1.09 0.00 3.03; H3 -0.20 -0.36 4.19; H4 -0.34 1.04 3.10; C5 -0.64 -0.89 2.11; H6 -0.52 -1.95 2.39; I7 -2.90 -0.80 2.64; Ru(s) -0.70 -0.66 0.03; Ru(s) -3.41 -0.67 -0.03; H(l) 1.03 2.18 2.07; H(l) -4.99 -2.40 2.38; H(l) -2.03 1.93 2.07"}, "notes": ["So that value says nothing of the layer's effect, and isn't given."], "doubts": ["Some of these results are doubtful; see the notes after them."], "notes_on_the_results": {"doubts": ["In rev-vdW-DF2 2 of 5 starts of CH3CHI* didn't stay as they were. The lowest of those became CH3CH* + I*, 1.62 eV below the given state, which may be short-lived."]}, "run_times": ["a search for a fragment's layers with the learned potential PET-MAD (136 atoms): 3,846 s on 16 vCPUs (AMD EPYC).", "anneals by molecular dynamics, and relaxations with a learned potential, and not DFT (88 atoms): 125 s on one shared H100.", "relaxations with a learned potential, and not DFT, 2 runs (88 to 95 atoms): 2 s each on one shared H100.", "rev-vdW-DF2 relaxation of a slab in our DFT code, 9 runs (88 to 95 atoms): 64 to 434 s each on 16 vCPUs (AMD EPYC, Intel Xeon).", "rev-vdW-DF2 single point on a slab in our DFT code, with a search for lower electronic states, 4 runs (88 to 95 atoms): 24 to 429 s each on 16 vCPUs (AMD EPYC, Intel Xeon).", "a search for a fragment's poses with the learned potential PET-MAD (71 atoms): 706 s on 16 vCPUs (AMD EPYC).", "a search for a fragment's poses among spectators with the learned potential PET-MAD (95 atoms): 444 s on 16 vCPUs (AMD EPYC).", "r²SCAN+rVV10 single point on a slab in our DFT code, with a search for lower electronic states, 2 runs (88 to 95 atoms): 158 to 175 s each on 16 vCPUs (AMD EPYC).", "optB88-vdW single point on a slab in our DFT code, with a search for lower electronic states, 2 runs (88 to 95 atoms): 54 to 69 s each on 16 vCPUs (AMD EPYC, Intel Xeon).", "RPBE single point on a slab in our DFT code, with a search for lower electronic states, 2 runs (88 to 95 atoms): 42 to 114 s each on 16 vCPUs (AMD EPYC, Intel Xeon).", "rev-vdW-DF2 force constants of an adsorbate by finite differences in our DFT code, 2 runs (95 atoms): 354 to 930 s each on 16 vCPUs (AMD EPYC, Intel Xeon)."]}